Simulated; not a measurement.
{"formula": "Y4BSe2S", "space_group": "I-4m2", "property": "Bader charges", "method": {"name": "r²SCAN, with Bader's analysis of the density", "program": "our DFT code", "known_error": "In our tests on over 100 crystals, our DFT code's and VASP's mean charges of an element differed by 0.01 e in the median, and by about 0.3 e at most, in perchlorates, where our DFT code's match a calculation with all the electrons."}, "notes": ["A Bader charge is not an oxidation state: in a salt it's usually smaller, and in an alloy it also counts how the atoms share the space.", "Our own script averages the atoms' charges, and gives any maximum of the density on a bond between two like atoms of a non-metal or metalloid to those atoms.", "Electrons between the atoms, as in an electride, count as an atom's unless the density has a maximum there."], "structure": {"cell": {"a": 5.625, "c": 11.286}, "sites": [["Y", "4e", 0, 0, 0.2262], ["Y", "4f", 0, 0.5, 0.5044], ["B", "2a", 0, 0, 0], ["Se", "2b", 0, 0, 0.5], ["Se", "2c", 0, 0.5, 0.25], ["S", "2d", 0, 0.5, 0.75]], "relaxed_in": "r²SCAN", "starting_structure": "a calculated one from the Alexandria database"}, "values": {"mean_charges_e": {"Y": 1.75, "B": -2.29, "Se": -1.54, "S": -1.61}, "mean_basin_volumes_Å3": {"Y": 15.7, "B": 27.3, "Se": 30.5, "S": 27.6}}, "ground_state": {"method": "r²SCAN", "program": "our DFT code", "energy_above_hull_meV_per_atom": 56, "magnetic_order": "none"}, "run_times": {"this_property": ["Our DFT code, r²SCAN single point with Bader charges (8 atoms, 600 k-points): 29 s on 4 vCPUs (AMD EPYC)."]}}